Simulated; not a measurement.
{"formula": "Ca2BN2Cl", "space_group": "Pnma", "property": "Bader charges", "method": {"name": "r²SCAN, with Bader's analysis of the density", "program": "our DFT code", "known_error": "In our tests on over 100 crystals, our DFT code's and VASP's mean charges of an element differed by 0.01 e in the median, and by about 0.3 e at most, in perchlorates, where our DFT code's match a calculation with all the electrons."}, "notes": ["A Bader charge is not an oxidation state: in a salt it's usually smaller, and in an alloy it also counts how the atoms share the space.", "Our own script averages the atoms' charges, and gives any maximum of the density on a bond between two like atoms of a non-metal or metalloid to those atoms.", "The remaining notes are on the crystal's structure and ground state.", "The gap in r²SCAN is typically 20 to 30% too narrow, by our tests."], "values": {"mean_charges_e": {"Ca": 1.56, "B": 2.13, "N": -2.2, "Cl": -0.84}, "mean_basin_volumes_Å3": {"Ca": 12.8, "B": 3.5, "N": 21.4, "Cl": 29.7}}, "structure": {"cell": {"a": 11.639, "b": 3.889, "c": 8.989}, "sites": [["Ca", "4c", 0.0898, 0.25, 0.1091], ["Ca", "4c", 0.17, 0.25, 0.5502], ["B", "4c", 0.3346, 0.25, 0.3185], ["N", "4c", 0.2871, 0.25, 0.1837], ["N", "4c", 0.3775, 0.25, 0.4575], ["Cl", "4c", 0.4387, 0.25, 0.8471]], "relaxed_in": "r²SCAN", "starting_structure": "a measured one from the Crystallography Open Database"}, "ground_state": {"method": "r²SCAN", "program": "our DFT code", "energy_above_hull_meV_per_atom": 0, "magnetic_order": "none"}, "run_times": {"this_property": ["Our DFT code, r²SCAN single point with Bader charges (24 atoms, 120 k-points): 12 s on 16 vCPUs (AMD EPYC)."]}}